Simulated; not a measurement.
{"formula": "CaMg9Ag2", "space_group": "I4_1/amd", "property": "Bader charges", "method": {"name": "r²SCAN, with Bader's analysis of the density", "program": "our DFT code", "known_error": "In our tests on over 100 crystals, our DFT code's and VASP's mean charges of an element differed by 0.01 e in the median, and by about 0.3 e at most, in perchlorates, where our DFT code's match a calculation with all the electrons."}, "notes": ["A Bader charge is not an oxidation state: in a salt it's usually smaller, and in an alloy it also counts how the atoms share the space.", "Our own script averages the atoms' charges, and gives any maximum of the density on a bond between two like atoms of a non-metal or metalloid to those atoms.", "Electrons between the atoms, as in an electride, count as an atom's unless the density has a maximum there."], "caution": "Some of these results are doubtful; see the notes after them.", "values": {"mean_charges_e": {"Ca": 1.36, "Mg": null, "Ag": -4.13}, "mean_basin_volumes_Å3": {"Ca": 18.5, "Mg": 14.4, "Ag": 58.2}, "electrons_outside_the_atoms_per_formula_unit": null}, "structure": {"origin_choice": 2, "cell": {"a": 11.993, "c": 7.644}, "sites": [["Ca", "4a", 0, 0.75, 0.125], ["Mg", "4b", 0, 0.25, 0.375], ["Mg", "32i", 0.1228, 0.0502, 0.1872], ["Ag", "8d", 0, 0, 0.5]], "relaxed_in": "r²SCAN", "starting_structure": "a calculated one from the Alexandria database"}, "ground_state": {"method": "r²SCAN", "program": "our DFT code", "energy_above_hull_meV_per_atom": 24, "magnetic_order": "none"}, "notes_on_the_results": {"notes": ["The density has maxima away from the nuclei, whose 0.90 electrons per formula unit belong to no atom.", "Some are so faint that a small change of the density could remove them. Mg has +0.87 e with them and about +0.77 without, so its charge is not settled.", "The basins leave out 4% of the cell, where the density is under 0.001 electrons per bohr³ or belongs to no atom."]}, "run_times": {"this_property": ["Our DFT code, r²SCAN single point with Bader charges (24 atoms, 160 k-points): 27 s on 16 vCPUs (AMD EPYC)."]}}